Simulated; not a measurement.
{"formula": "ScVO4", "space_group": "I4_1/amd", "property": "point defect", "of": {"defect": "Si on V's site"}, "method": {"name": "r²SCAN supercell at one k-point, searched from several starting structures in PBEsol, relaxed in VASP, given its energies by single points in our DFT code, corrected for its size, and set against HSE06's band edges, with VASP's changes of energy in a larger supercell of 192 atoms", "program": "VASP 6.6.1 for the supercells' structures, with our DFT code for their energies, our DFT code for the band edges and the permittivity, and pydefect 0.10.1 for the correction", "known_error": "Twenty-four acceptors' levels were 0.26 eV from measured ones on average, and mostly too deep, and localised holes were up to 0.8 eV too deep; formation energies were 0.5 eV off for Schottky and Frenkel pairs, nearly all in halides, and a like calculation of neutral oxygen vacancies was 0.8 eV off; those tests had no larger supercell, with which 21 acceptors' error fell from 0.22 to 0.16 eV. All those tests but the oxygen vacancies' had VASP's energies for the supercells, and not our DFT code's. The cells weren't relaxed again in our DFT code, which would usually change the energies only slightly. A capture's relaxation and emission peak are more sensitive to that."}, "notes": ["Charges from +1 to −1 were calculated, in a supercell of 72 atoms whose images lie 9.6 Å apart. There, at one mean-value k-point, away from Γ, VASP relaxed nine defect structures with PBEsol, and then, with r²SCAN, the best at each charge that the defect held. A relaxation stops, often at its first step in the second functional, once it is predicted to gain under 4 meV more in the first or 8 meV in the second, and that gain is counted. One that runs out of steps may have up to 50 meV left. The size correction (after Kumagai and Oba) uses a static permittivity of 13 to 28 by axis.", "Only the nearest neighbours are listed, so longer bonds may be left out. In such a compound of V, HSE06's gap may be too wide as well as too narrow, and the levels' depths err with it. The edges' error also passes into the formation energies of charged states, and of those with a shallow or localised carrier.", "The remaining notes are on the crystal's structure and ground state.", "In our tests on thirteen oxides of pentavalent V, the gap in r²SCAN was from 13% narrower than the measured one to 30% wider, and more often wider."], "caution": "Some of these results are doubtful; see the notes after them.", "values": {"host_band_gap_eV": 4.16, "stable_charges": [0, -1], "further_charges_may_be_stable": true, "transition_levels": [{"charges": "0/-1", "above_valence_band_eV": 1.06, "below_conduction_band_eV": 3.11, "kind": "hole localised at the defect"}], "formation_energy_with_fermi_level_at_valence_band_top_eV": {"+1": 2.45, "0": 1.97, "-1": 3.03}, "formation_energy_with_fermi_level_in_mid_gap_eV": 0.95, "growth_for_these_energies": {"favours_the_defect": "most", "chemical_potentials_from_elements_at_0_K_eV": {"Si": -6.86, "V": -6.22}, "in_equilibrium_with": ["O₂ gas at 1000 K and 1 bar", "solid Sc₂Si₂O₇ from the Materials Project"]}, "unpaired_electrons": {"0": 1, "-1": 0}, "capture_of_a_carrier": {"charge_before": 0, "captures": "electron", "zero_phonon_line_eV": 3.11, "relaxation_energy_eV": 1.02, "mean_phonon_energy_meV": 63, "huang_rhys_factor": 16.1, "classical_barrier_to_nonradiative_capture_eV": 1.08, "emission_peak_if_radiative_eV": 2.09, "emission_width_at_300_K_eV": 0.65}}, "structure": {"origin_choice": 2, "cell": {"a": 6.781, "c": 6.116}, "sites": [["Sc", "4a", 0, 0.75, 0.125], ["V", "4b", 0, 0.25, 0.375], ["O", "16h", 0, 0.0571, 0.197]], "relaxed_in": "r²SCAN", "starting_structure": "a measured one from the Crystallography Open Database"}, "ground_state": {"method": "r²SCAN", "program": "our DFT code", "energy_above_hull_meV_per_atom": 0, "magnetic_order": "none"}, "notes_on_the_results": {"notes": ["Aligned by the mean electrostatic potential, HSE06's valence-band top lies 0.65 eV below r²SCAN's, and its conduction-band bottom 0.53 eV above r²SCAN's, whose gap is 2.99 eV with the supercell's settings. Unless it is said below, a deep level stays put while those edges move, so its depth changes by that edge's shift.", "The formation energies and levels are from single points in our DFT code with r²SCAN, at the same k-point, on the structures that VASP relaxed: the perfect cell's and the defect's at charges of +1, 0 and −1, and also as the trapped hole distorts it. The elements' energies are our DFT code's too, as the chemical potentials are. The structures, the spins, the orbitals that decide which states count, the changes in the larger supercell and the relaxation that follows a capture are VASP's. So are r²SCAN's own gap and band edges above, and the energy by which the perfect crystal traps a carrier, which therefore compares only roughly with the energies here.", "With r²SCAN, VASP also relaxed the states that are stable or nearly so in a larger supercell, of 192 atoms whose images lie 13.6 Å apart, and corrected them likewise. That changed their energies by +0.02 eV at 0, −0.03 eV at 0 with the hole trapped and +0.05 eV at −1. The results include those changes, while the structures, the relaxation that follows a capture and any other state's energy are the first cell's. Counting from the valence-band top, the first cell alone gave (0/−1) at 0.98 eV.", "At the level (0/−1) the hole is localised on a single O (one with 2 Sc and 1 Si neighbours). Its energy is taken from the orbital that it empties, in the distorted cell with that orbital filled, since r²SCAN would spread it out, and moves with the valence-band top from r²SCAN to HSE06. It isn't known whether the defect can turn positive, since no starting structure put a second hole into the first one's distortion.", "At a charge of −1, it has 4 O at 1.63 Å, where V had 4 O at 1.70 Å. At a charge of 0 the defect has the localised hole. 69% of its orbital is on one O, with 15% in all on two more O nearby. The first O's bond to Si, of 1.63 Å, lengthens by 0.04 Å, and its 2 bonds to Sc, of 2.08 to 2.24 Å, lengthen by between 0.20 and 0.23 Å.", "At a charge of +1 it or the atoms near it can rearrange, but the best such structure that was found misses being stable by 0.48 eV where it comes nearest: it has 4 O at 1.57 to 1.68 Å, where V had 4 O at 1.70 Å, and lies 0.3 Å off the site, and 2 O atoms have moved 0.6 to 0.7 Å off their sites.", "At a charge of 0 the defect can capture an electron from the conduction-band bottom, which frees 3.11 eV. The atoms then move, by 2.0 amu^½ Å in mass-weighted distance, and give 1.02 eV to phonons, so the emission peaks at 2.09 eV. Of that relaxation, 0.33 eV is the correction for the cell's size, mostly for the ions' polarisation beyond it. The motion and its forces are only those within the cell. By the forces that set off that motion, the phonons' mean energy is 63 meV, and so the Huang–Rhys factor is 16. That makes the band 0.60 eV wide at half its height in the cold, and 0.65 eV at 300 K. The two states' parabolas cross 1.1 eV up, which is the classical barrier to capture without light. Any error in HSE06's gap passes into these energies. Stiff modes rule the phonons' mean energy, so the Huang–Rhys factor is a lower bound. The electron is taken from its band's edge, though by this method it first traps itself in this crystal, by 0.17 eV, which would lower the zero-phonon line by as much. In our tests in GaN, this method's emission peaks were 0.15 to 0.9 eV too low.", "Whether the perfect crystal traps a hole as deeply isn't known.", "O₂ is taken as no richer than at 1000 K and 1 bar, and all else is at 0 K. With the Fermi level less than 1.13 eV below the conduction-band bottom its energy is below zero, so it would form until it had pushed the Fermi level back."]}, "run_times": {"this_property": ["Our DFT code, r²SCAN single point, 6 runs: from 4 s (12 atoms, 4×4×4 k-mesh) to 2.3 min (72 atoms, 1 k-point, spin-polarised) on 4 vCPUs (Intel Xeon), summing to 6.8 min.", "Our DFT code, HSE06 single point (12 atoms, 32 k-points): 7 s on 16 vCPUs (AMD EPYC).", "Our DFT code, r²SCAN single point with band energies, 2 runs (12 atoms, 5×5×5 k-mesh): 4 s (bands at 4 k-points) and 27 s (bands at 16 k-points) on 4 vCPUs (Intel Xeon).", "Our DFT code, r²SCAN DFPT Γ-point phonons, permittivity and Born charges with their ground state (12 atoms, 4×4×4 k-mesh, further k-points of its own for the field's response): 4 s on one H100 GPU.", "pydefect, finite-size charge corrections, 14 runs: 2 to 4 s each on 4 vCPUs, summing to 34 s.", "Its runs, timed or not, include those on the perfect crystal, and any on an element, but not those behind its hull of competing phases."]}}